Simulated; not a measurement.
{"formula": "Sr3YAl8", "space_group": "R3m", "property": "barrier to an atom's migration", "of": {"atom": "Al", "mechanism": "vacancy", "path": "the easiest"}, "method": {"name": "r²SCAN in a supercell, on paths from nudged elastic bands in the learned potential PET-MAD", "program": "The DFT code, with UPET 0.3.1 and ASE 3.30 for the paths", "known_error": "For vacancies in eight pure metals in our tests, plain r²SCAN missed measured barriers by 0.12 eV on average."}, "notes": ["The barrier is the least energy, above the lowest form of one isolated vacancy, at which the hops that were found join into an endless path. The energy to make the vacancy, its binding to other defects, and zero-point motion are left out.", "The supercell has 48 atoms and repeats every 11.5 Å, with the crystal's lattice held. The vacancy is neutral, since the crystal is a metal.", "The potential's own figures, the neighbours at the saddle and the size corrections come from structures that the learned potential PET-MAD relaxed and DFT didn't. The potential was trained on r²SCAN.", "Each energy has its own size correction, for the strain between the defect and its periodic copies, which the potential finds in a cell of 288 atoms.", "The limiting hop is that of DFT's path, and needn't be the one that sets the potential's own barrier.", "An element's sites are numbered in the order in which the structure lists them.", "The search follows a limited number of forms and hops, and can miss a lower path.", "Fixed settings of the search for hops, unless a run says otherwise: BFGS relaxes the defect's forms to 0.015 eV/Å or for 150 steps, whichever comes first. Each hop is first relaxed halfway along, in up to 5 of the roomiest ways past the atoms in between. Only hops that may bear on a barrier, and a few more, get a band, by one of those ways. Another way gets one only if its middle lies below that band's top, so a lower way can be missed. A band starts with 5 to 9 images between its ends, and has springs of 1 eV/Å² and the improved tangent. FIRE moves it to 0.3 eV/Å or for 25 steps, and then, with its top image climbing and looser limits for the others, to 0.04 eV/Å or for 80 steps. A band that passes a resting place is split there. A top image that hasn't settled is then moved on its own, by BFGS. A hop is given up if its ends relax to other places, if over 0.12 eV/Å is left on its top image, or if an atom jumps over 2.2 Å between images. In a larger cell BFGS relaxes each form and saddle to 0.01 eV/Å or for 110 steps, with a saddle kept from moving along its unstable mode, or along its band if none is found. It counts as lost there if its fastest atom's distance to one of its 4 nearest neighbours changes by over 0.3 Å. Any band still running 120 minutes into the search is stopped, and so is any relaxation at 180 minutes.", "Fixed settings of the denser bands in PET-MAD: up to 12 hops that still have no saddle, and may decide the easiest path or the barrier that was asked for, get such bands from two starts, and keep the lower. Those have 7 to 35 images between their ends, whatever number the run has set, and springs of 5 eV/Å². FIRE moves them whole for up to 250 steps, and only then do their top images climb, by BFGS. They are given up 220 minutes into the search, and in this potential the search's other two limits on time are 180 minutes longer than usual.", "Fixed settings of DFT's correction of a hop: it takes up to 10 quasi-Newton steps, which start from the potential's force constants and move no atom over 0.2 Å. They end once the next is predicted to change the energy by under 0.02 eV, or 0.06 after the last that is allowed, and that change is added. A saddle whose first forces reach 0.15 eV/Å (rms) is also tested by a step off it, if any step is left."], "values": {"barrier_eV": 1.19, "path_crosses_the_crystal": "in the ab plane", "hops_calculated_in_DFT": [{"between": "Al3 and Al1", "length_Å": 2.83, "direction": "along ⟨2 −2 1⟩", "saddle_above_the_lowest_form_eV": 1.14}, {"between": "Al3 and Al3", "length_Å": 2.87, "direction": "along a", "saddle_above_the_lowest_form_eV": 1.19}, {"between": "Al2 and Al3", "length_Å": 2.93, "direction": "along ⟨2 −2 1⟩", "saddle_above_the_lowest_form_eV": 1.2}, {"between": "Al4 and Al1", "length_Å": 2.84, "direction": "along ⟨2 −2 1⟩", "saddle_above_the_lowest_form_eV": 1.23}, {"between": "Al3 and Al3", "length_Å": 2.9, "direction": "along a", "saddle_above_the_lowest_form_eV": 1.27}, {"between": "Al4 and Al4", "length_Å": 2.91, "direction": "along a", "saddle_above_the_lowest_form_eV": 1.31}], "neighbours_of_the_moving_atom": {"at_the_limiting_saddle": "2 Al at 2.63 Å, 2 Sr at 3.16 to 3.19 Å and 1 Y at 3.22 Å", "nearest_other_atom_there": "Al at 3.86 Å", "nearest_Al_there_had_they_not_moved": "2.37 to 2.40 Å", "nearest_Al_when_it_is_on_its_lattice_site": "6 at 2.83 to 2.93 Å"}, "size_correction_in_the_barrier_eV": 0.01, "by_the_learned_potential_alone": {"barrier_eV": 1.01, "energies_along_the_limiting_hop_without_size_correction_eV": [0.32, 0.56, 0.88, 1.02, 0.88, 0.55, 0.32], "limiting_hop_bows_by_Å": 0.1}}, "structure": {"cell": {"a": 5.768, "c": 28.16}, "sites": [["Sr", "3a", 0, 0, 0], ["Sr", "3a", 0, 0, 0.1245], ["Sr", "3a", 0, 0, 0.499], ["Y", "3a", 0, 0, 0.6243], ["Al", "3a", 0, 0, 0.3118], ["Al", "3a", 0, 0, 0.8117], ["Al", "9b", 0.166, 0.834, 0.8975], ["Al", "9b", 0.1683, 0.8317, 0.393]], "relaxed_in": "r²SCAN", "starting_structure": "a calculated one, made by putting other elements into a structure from the Materials Project or the Crystallography Open Database and relaxing it with the learned potential PET-OMat"}, "ground_state": {"method": "r²SCAN", "program": "dft", "energy_above_hull_meV_per_atom": 37, "magnetic_order": "none"}, "notes_on_the_results": {"notes": ["As the potential relaxes it, without DFT, the vacancy is lowest at Al2. It is 0.23 eV higher at Al4, 0.32 eV higher at Al3 and 0.52 eV higher at Al1.", "For the lowest vacancy, the limiting saddle and 4 of the other saddles, DFT's energy is that of a structure which the potential relaxed and DFT didn't, since DFT's forces on it were already small. Only hops between Al's own sites were tried, though in an alloy a path through another element's may be lower.", "On the potential's vacancy and saddle, r²SCAN found forces of 0.05 eV/Å (rms), for which the change from relaxing, under 0.02 eV, was only estimated.", "Of 8 candidate hops, the potential has a finished band for each. With no correction for the cell's size, it has the limiting hop's top at 1.02 eV. The lowest hops that this calculation left to the potential are one from Al4 to Al4, of 2.86 Å along a, with its top at 0.72 eV; one from Al2 to Al4, of 2.92 Å along ⟨2 −2 1⟩, at 0.81 eV.", "Joining hops into one network in all three directions takes 1.23 eV, by a calculation that rests partly on structures which only the potential relaxed.", "In the supercell the potential has 1.00 eV for the saddle that limits its own easiest path, and on the same structures, with no atom moved, a second potential, PET-OMat, has 1.09 eV."]}, "run_times": {"this_property": ["The learned potential PET-MAD, relaxations and nudged elastic bands for a vacancy's hops, then single points of the smaller cell in PET-OMat (47 atoms, at least 8 paths, minima and saddles relaxed again with 287 atoms): 1.9 min on 16 vCPUs (AMD EPYC).", "The learned potential PET-MAD, finite-difference Hessian to precondition DFT's steps, 7 runs (47 atoms): 32 to 45 s each on 4 vCPUs (Intel Xeon), summing to 4.1 min.", "r²SCAN single point, 8 runs (47 atoms, 4×4×4 k-mesh): 40 s to 2.5 min each on 16 vCPUs (Intel Xeon), summing to 9.5 min.", "Together these used 3.3 vCPU-hours."]}}